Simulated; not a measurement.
{"formula": "CrCl2", "space_group": "Pnnm", "property": "electronic permittivity and Born charges", "method": {"name": "HSE06 perturbation theory, with the ions held, on the structure from r²SCAN+U (U = 1 eV on Cr), in its magnetic order and averaged over that order's domains", "program": "dft", "known_error": "In our tests of HSE06 on 15 magnetic insulators, beside four in which it gave no value or didn't finish, the electronic permittivity was typically 6% from the measured one, and no crystal's mean error was much over 10%, except in two compounds of Eu, whose values were 20 and 51% too high."}, "notes": ["The indices and the reflectance, at normal incidence, hold well below the gap and above the vibrations, and the polarisability is by Clausius and Mossotti's relation. A single permittivity is a mean over directions, and the single index and the reflectance follow from the mean electronic permittivity. The principal indices are listed lowest first, and the birefringence is their spread.", "Tensors have x along a and y in the plane of a and b, and a Born tensor is that of the atom at its site's listed position, with a row for each direction of the field.", "The structure's stability wasn't tested in HSE06.", "The remaining notes are on the crystal's structure and ground state.", "In our tests on five chlorides and bromides, the gap in r²SCAN with a U was up to 1.5 eV too narrow.", "r²SCAN+U can choose the wrong magnetic order, or give one to a crystal that really has none."], "caution": "The crystal's structure or ground state is in some doubt; see the notes after the results.", "structure": {"cell": {"a": 6.046, "b": 6.71, "c": 3.472}, "sites": [["Cr", "2a", 0, 0, 0], ["Cl", "4g", 0.2765, 0.3607, 0]], "relaxed_in": "r²SCAN+U (U = 1 eV on Cr)", "starting_structure": "a measured one from the Crystallography Open Database"}, "values": {"electronic_permittivity": 3.28, "refractive_index": 1.81, "principal_refractive_indices": [1.767, 1.771, 1.895], "birefringence": 0.128, "reflectance_below_the_gap": 0.083, "electronic_polarisability_Å3_per_formula_unit": 7.27, "electronic_permittivity_tensor": [[3.12, 0, 0], [0, 3.14, 0], [0, 0, 3.59]], "born_charges_e": [{"site": "Cr", "mean": 1.98, "tensor": [[1.73, 0.2, 0], [0.01, 1.7, 0], [0, 0, 2.51]]}, {"site": "Cl", "mean": -0.99, "tensor": [[-0.86, -0.36, 0], [-0.42, -0.85, 0], [0, 0, -1.25]]}]}, "ground_state": {"method": "r²SCAN+U", "program": "dft", "energy_above_hull_meV_per_atom": 0, "magnetic_order": "antiferromagnetic"}, "notes_on_the_results": {"notes": ["The remaining notes are on the crystal's structure and ground state.", "The lowest calculated mixture of competing phases rests on the fitted energy of Cr, with which that metal's compounds are usually off by 0.1 eV for each of its atoms, and seldom by over 0.3. Alloys and other metal-rich compounds of Cr are left out in r²SCAN+U, and one of them might lower the mixture.", "In its magnetic order, a distortion strains the crystal by up to 0.6%, which is averaged out in the structure that is given."]}, "run_times": {"this_property": ["HSE06 single point (12 atoms, 16 k-points, spin-polarised): 1.7 min on 16 vCPUs (AMD EPYC).", "HSE06 DFPT permittivity and Born charges with their ground state (12 atoms, 16 k-points, further k-points of its own for the field's response, spin-polarised): 77 s on 32 vCPUs (AMD EPYC).", "Together these used 69 vCPU-minutes."]}}